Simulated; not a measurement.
{"formula": "K2NaCrF6", "space_group": "Fm-3m", "property": "lattice thermal conductivity", "of": {"temperature_K": 300}, "method": {"name": "the phonons' Boltzmann equation by relaxation times, with three-phonon and isotope scattering but none by spins, and wave-like tunnelling between branches, on forces from r²SCAN+U", "program": "The DFT code and phono3py 4.13, with our own scripts for the force constants", "known_error": "In our tests near 300 K, some in PBEsol, crystals that were too anharmonic for this method or had imaginary modes came out at 0.3 to 4 times the measured value."}, "notes": ["The forces are those of the ferromagnetic state that was calculated, at 0 K. Heat that the spins carry is left out, and so is their scattering of phonons. That scattering would lower the lattice's part, above all where the spins are disordered. In our test at 300 K, MnF₂, MnO and MnTe, and NiO and Fe₂O₃ with a U, came out at 0.7 to 1.4 times their measured conductivities, but Cr₂O₃ at 3.4 times.", "The remaining notes are on the crystal's structure and ground state.", "In our tests on five chlorides and bromides, the gap in r²SCAN with a U was up to 1.5 eV too narrow. We have tested no fluoride, whose gap may be several eV too narrow.", "r²SCAN+U can choose the wrong magnetic order, or give one to a crystal that really has none."], "caution": "Some of these results are doubtful; see the notes after them.", "structure": {"cell": {"a": 8.239}, "sites": [["K", "8c", 0.25, 0.25, 0.25], ["Na", "4a", 0, 0, 0], ["Cr", "4b", 0.5, 0.5, 0.5], ["F", "24e", 0.2682, 0, 0]], "relaxed_in": "r²SCAN+U (U = 1 eV on Cr)", "starting_structure": "a measured one from the Crystallography Open Database"}, "values": {"conductivity_W_per_m_K": null}, "ground_state": {"method": "r²SCAN+U", "program": "dft", "energy_above_hull_meV_per_atom": 0, "magnetic_order": "ferromagnetic", "kind_of_order_is_decided_in_this_method": false}, "notes_on_the_results": {"notes": ["The conductivity isn't settled, since the fitted force constants give imaginary phonons, among them one of 7i cm⁻¹ at Γ, with 100% of its kinetic energy on F, which may be the fit's error or a real instability.", "With the imaginary modes simply left out, phono3py gives 0.94 W/(m K) at 300 K, as a mean over directions. That is by relaxation times and tunnelling, and without four-phonon scattering. It may be far off, and counts as no value. In our test in DFT, five real crystals with modes of up to 110i cm⁻¹ came out at 0.3 to 1.9 times their measured conductivities.", "Its harmonic spectrum, by frozen waves, leaves it unsettled whether any mode is imaginary. The lowest came out at 12i cm⁻¹ at Γ.", "The remaining notes are on the crystal's structure and ground state.", "The magnetic order is undecided, since the lowest states are too close to rank with confidence.", "The gap depends on the order: in r²SCAN+U and on the same k-points, another state, with opposed spins and no net moment, has a gap that is 0.07 eV wider."]}, "run_times": {"this_property": ["Drawing of randomly displaced supercells: 1 s on 4 vCPUs (Intel Xeon).", "r²SCAN+U single point, 52 runs (spin-polarised): from 8 s (30 atoms, 18 k-points) to 20 s (50 atoms, 12 k-points) on 16 vCPUs (AMD EPYC), summing to 12 min.", "r²SCAN+U single point, 4 runs (30 atoms, 9 k-points, spin-polarised): 17 to 23 s each on 4 vCPUs (AMD EPYC), summing to 80 s.", "PBEsol+U single point, 2 runs (10 atoms, spin-polarised): 6 s (4×4×4 k-mesh) and 10 s (7×7×7 k-mesh) on 4 vCPUs (AMD EPYC).", "PBEsol+U relaxation (10 atoms, 4×4×4 k-mesh, spin-polarised, 5 steps): 11 s on 4 vCPUs (AMD EPYC).", "PBEsol+U single point with band energies, 3 runs (10 atoms, 7×7×7 k-mesh, spin-polarised): from 10 s (bands at 26 k-points) to 12 s (bands at 34 k-points) on 4 vCPUs (AMD EPYC), summing to 33 s.", "PBEsol+U DFPT permittivity and Born charges with their ground state (10 atoms, 4×4×4 k-mesh, further k-points of its own for the field's response, spin-polarised): 23 s on 4 vCPUs (AMD EPYC).", "phono3py, harmonic phonons, after a fit of force constants to given forces (10 atoms, 729 q-points): 13 s on 16 vCPUs (AMD EPYC).", "phono3py, phonon Boltzmann transport by relaxation times with three-phonon scattering, after a fit of force constants to given forces (10 atoms, 729 q-points): 23 s on 16 vCPUs (Intel Xeon).", "Together these used 3.5 vCPU-hours."]}}